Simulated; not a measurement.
{"formula": "La7In3", "space_group": "Immm", "property": "plasma frequency and Fermi velocity", "method": {"name": "r²SCAN", "program": "The DFT code and BoltzTraP2 26.3.1", "known_error": "In our tests on 28 metals, its plasma frequencies missed the measured ones by 13% in the median and were mostly too high, most of all in the magnets Fe and FeSn, at 1.7 and 2.6 times the measured."}, "notes": ["BoltzTraP2 interpolated the bands from 2044 irreducible k-points. The sums over the Fermi surface are at 300 K, without spin–orbit coupling. The plasma frequency is Drude's, unscreened. All electrons are taken to have one mean free path λ, which isn't calculated. Correlations that make electrons heavier are left out."], "values": {"plasma_frequency_eV": 2.27, "rms_fermi_velocity_1e5_m_per_s": 2.55, "resistivity_times_mean_free_path_1e-16_ohm_m2": 26.7, "lowest_plasma_frequency_eV": 1.76, "highest_plasma_frequency_eV": 2.68, "resistivity_times_mean_free_path_along_best_axis_1e-16_ohm_m2": 20.7, "resistivity_times_mean_free_path_along_worst_axis_1e-16_ohm_m2": 41.6}, "structure": {"cell": {"a": 5.549, "b": 7.088, "c": 16.586}, "sites": [["La", "2a", 0, 0, 0], ["La", "4j", 0.5, 0, 0.2947], ["La", "8l", 0, 0.2224, 0.4004], ["In", "2d", 0.5, 0, 0.5], ["In", "4i", 0, 0, 0.1977]], "relaxed_in": "r²SCAN", "starting_structure": "a calculated one from the Alexandria database"}, "ground_state": {"method": "r²SCAN", "program": "dft", "energy_above_hull_meV_per_atom": 9, "magnetic_order": "none"}, "notes_on_the_results": {"notes": ["The plasma frequency is 2.68 eV along b, 2.27 along a and 1.76 along c, with a root mean square of 2.27. On their own k-mesh, these sums have 0.98 states per eV and atom at the Fermi level.", "The resistivity times λ is 20.7 × 10⁻¹⁶ Ω m² along b, 24.9 along a and 41.6 along c, with a harmonic mean of 26.7."]}, "run_times": {"this_property": ["r²SCAN single point with band energies, 9 runs (10 atoms, 144 k-points): from 10 s (bands at 48 k-points) to 1.9 min (bands at 2,044 k-points) on 16 vCPUs (AMD EPYC), summing to 5.5 min.", "BoltzTraP2, band interpolation and Boltzmann transport, 5 runs (10 atoms, 9 bands): from 3 s (48 irreducible k-points) to 26 s (2,044 irreducible k-points) on 4 vCPUs, summing to 41 s.", "Together these used 91 vCPU-minutes."]}}